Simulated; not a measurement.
{"formula": "Fe5Pd6Cu", "space_group": "Immm", "property": "plasma frequency and Fermi velocity", "method": {"name": "r²SCAN", "program": "The DFT code and BoltzTraP2 26.3.1", "known_error": "In our tests on 28 metals, its plasma frequencies missed the measured ones by 13% in the median and were mostly too high, most of all in the magnets Fe and FeSn, at 1.7 and 2.6 times the measured."}, "notes": ["BoltzTraP2 interpolated the bands from 1513 irreducible k-points. The sums over the Fermi surface are at 300 K, without spin–orbit coupling. The plasma frequency is Drude's, unscreened. All electrons are taken to have one mean free path λ, which isn't calculated. Correlations that make electrons heavier are left out.", "These are the figures of the magnetic order that is given, and can change much with that order.", "The remaining notes are on the crystal's structure and ground state.", "r²SCAN puts the magnetic metals Cr, Fe and Co too low in energy beside many of their compounds, so one that has been made can seem unstable, most of all where that element is among its competing phases.", "r²SCAN can give a metal moments that are too large, or that the real one lacks, and can choose the wrong order."], "values": {"plasma_frequency_eV": 5.6, "rms_fermi_velocity_1e5_m_per_s": 5.89, "resistivity_times_mean_free_path_1e-16_ohm_m2": 13.0, "lowest_plasma_frequency_eV": 5.42, "highest_plasma_frequency_eV": 5.84, "resistivity_times_mean_free_path_along_best_axis_1e-16_ohm_m2": 10.9, "resistivity_times_mean_free_path_along_worst_axis_1e-16_ohm_m2": 15.5, "spin_polarisation_of_current_percent": 77}, "structure": {"cell": {"a": 3.866, "b": 7.301, "c": 11.614}, "sites": [["Fe", "2a", 0, 0, 0], ["Fe", "4i", 0, 0, 0.3275], ["Fe", "4j", 0.5, 0, 0.1602], ["Pd", "4h", 0, 0.241, 0.5], ["Pd", "8l", 0, 0.254, 0.167], ["Cu", "2d", 0.5, 0, 0.5]], "relaxed_in": "r²SCAN", "starting_structure": "a calculated one from the Alexandria database"}, "ground_state": {"method": "r²SCAN", "program": "dft", "energy_above_hull_meV_per_atom": 19, "magnetic_order": "ferromagnetic"}, "notes_on_the_results": {"notes": ["The plasma frequency is 5.84 eV along b, 5.52 along a and 5.42 along c, with a root mean square of 5.60.", "The resistivity times λ is 10.9 × 10⁻¹⁶ Ω m² along a, 13.5 along b and 15.5 along c, with a harmonic mean of 13.0.", "The mean plasma frequency is 5.27 eV for the majority spin and 1.89 eV for the minority spin, which add in squares. In these sums the two spins have 0.12 and 0.36 states per eV and atom, with root-mean-square velocities of 11.2 and 2.30 × 10⁵ m/s. With one relaxation time, the current's spin polarisation is 77%, in favour of the majority spin."]}, "run_times": {"this_property": ["r²SCAN single point with band energies, 15 runs (12 atoms, 540 k-points, spin-polarised): from 26 s (bands at 78 k-points) to 2.6 min (bands at 303 k-points) on 16 vCPUs (AMD EPYC), summing to 11 min.", "BoltzTraP2, band interpolation and Boltzmann transport, 4 runs (12 atoms, 17 bands): from 44 s (524 irreducible k-points) to 51 s (1,513 irreducible k-points) on 4 vCPUs (AMD EPYC), summing to 3.1 min.", "Together these used 3.3 vCPU-hours."]}}